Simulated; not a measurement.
{"formula": "Cs2CaThTe4", "space_group": "P2/m", "property": "refractive index and optical absorption", "method": {"name": "r²SCAN+rVV10 by independent particles, moved to HSE06's gap, without excitons, local fields, phonons or spin–orbit coupling", "program": "dft", "known_error": "In our tests on 54 crystals with direct gaps over 1.2 eV, it missed the refractive index measured below the gap by 3% on average, while Abbe numbers were about a quarter too high, and absorption near the edge was often only half the measured."}, "notes": ["If p, d or f levels of Te form a band edge, spin–orbit coupling mixes them, which can brighten a weak or forbidden transition, though not one that parity forbids, and can shrink the spread between polarisations.", "The onsets share the error of HSE06's gap. In our tests on 150 semiconductors to which it gave 1 to 4 eV, HSE06 missed the measured gap by 0.3 eV on average, and was up to about 1 eV too narrow in ionic ones.", "The remaining notes are on the crystal's structure and ground state.", "The gap in r²SCAN+rVV10 is typically 20 to 30% too narrow, by our tests.", "With spin–orbit coupling a gap in r²SCAN+rVV10 is usually too narrow, so it needn't be nearer the real one than the gap without."], "caution": "Some of these results are doubtful; see the notes after them.", "structure": {"cell": {"a": 7.972, "b": 4.658, "c": 9.248, "beta": 106.9}, "sites": [["Cs", "1a", 0, 0, 0], ["Cs", "1e", 0.5, 0.5, 0], ["Ca", "1f", 0, 0.5, 0.5], ["Th", "1g", 0.5, 0, 0.5], ["Te", "2m", 0.2395, 0, 0.6937], ["Te", "2n", 0.2735, 0.5, 0.3042]], "relaxed_in": "r²SCAN+rVV10", "starting_structure": "a calculated one from the Alexandria database"}, "values": {"refractive_index_at_long_wavelengths": 2.4, "electronic_permittivity": 5.77, "refractive_index_at_589_nm": 2.67, "refractive_index_at_589_nm_by_polarisation": {"at 33° from c": 2.55, "at 16° from a": 2.73, "along b": 2.74}, "birefringence_at_long_wavelengths": 0.107, "birefringence_at_589_nm": 0.184, "abbe_number": null, "onset_of_direct_absorption_at_1_per_μm_eV": 2.58, "onset_above_band_gap_eV": 0.64, "onset_of_direct_absorption_at_10_per_μm_eV": 2.86, "direct_absorption_at_589_nm_per_μm": 0.054, "efficiency_of_an_ideal_solar_cell_0.5_μm_thick_by_direct_absorption_percent": 10.0}, "ground_state": {"method": "r²SCAN+rVV10", "program": "dft", "energy_above_hull_meV_per_atom": 0, "magnetic_order": "none"}, "notes_on_the_results": {"notes": ["Every transition is moved up by 0.29 eV, which makes the least direct gap 1.94 eV, as in HSE06. That is also its band gap.", "The transition across r²SCAN+rVV10's least direct gap, at Γ, is forbidden or nearly so: its Kane energy 2|p|²/m is under 0.01 eV. The first transition at that point whose mean Kane energy is 1 eV or more lies 0.79 eV higher.", "Direct absorption that is under 1 per μm, but can still matter in a thick piece, begins at the least direct gap of 1.94 eV.", "Some polarisation reaches 1 per μm at 2.51 eV, and at 2.84 eV all of them do, a spread of 0.33 eV. The first polarisation lies along b and the last at 33° from c, 90° apart.", "Up to 9 eV, the mean ε₂, smoothed by 0.1 eV, has peaks of 7.5 at 3.6 eV and 8.1 at 5.8 eV.", "Light of 589 nm lies above the direct gap, so the index there is the real part of a complex one, which we haven't tested and which can change fast with the wavelength. The mean index rises by 0.3440 from 656 to 486 nm, for an Abbe number of 4.9, which doesn't count, since the crystal absorbs at or near those wavelengths.", "Sunlight (AM1.5G) offers 16.0 mA/cm² above the band gap of 1.94 eV, of which a film 500 nm thick on a mirror, with no reflection at its front, absorbs 6.7. With only the radiative loss of a perfect absorber with that gap, a film's efficiency would be 10.0%.", "Spin–orbit coupling, which is left out, narrows the least direct gap by 0.25 eV, and may move the onsets by as much. The absorption at 589 nm could then be much stronger."]}, "run_times": {"this_property": ["HSE06 single point with band energies (8 atoms, 45 k-points, bands at 7 k-points): 17 s on 16 vCPUs (Intel Xeon).", "r²SCAN+rVV10 single point with independent-particle optics (8 atoms, 50 k-points, 124 bands, k·p interpolation between the k-points): 41 s on 4 vCPUs (AMD EPYC).", "r²SCAN+rVV10 single point with independent-particle optics (8 atoms, 50 k-points, 1 k-point for the optics, 36 empty bands): 56 s on 4 vCPUs (Intel Xeon).", "Together these used 11 vCPU-minutes."]}}